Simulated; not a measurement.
{"series": "Wet etching by H₂SO₅, as an oxidant, with 3 further water molecules: MH₃–M′H₃", "what_changes": "the elements M and M′", "about": "These values are gathered from the members' own records, and the series may have further members that aren't given here. A pair of members is compared in the methods that have both. The methods disagree on it if two put it in opposite orders, each by more than any stated margin, and it's otherwise too close to tell if one is within that margin. Signs are counted likewise. A percentage is null where the mean size is within the margin. Agreement between methods doesn't show that they're right.", "quantities": [{"quantity": "the free-energy barrier at 25 °C, in kJ/mol, as the largest rise from the separate reactants, their complex or an intermediate", "methods_and_checks": ["Each cluster is a free molecule, whose name gives the bond that breaks after a dash, or as atoms 1 and 2 of its SMILES, and one step's rate isn't a film's etch rate. The functionals' values are def2-TZVPD single points by PySCF 2.15.1, in SMD water unless another continuum is named, on B3LYP-D4's structures, which a learned potential proposed, and with B3LYP-D4's vibrations. Any CCSD(T) is Psi4 1.11's DLPNO, with MP2's correction to the basis limit and ωB97M-V's solvation. The separate reactants are the cluster alone, and the etchant with its waters, each at 1 mol/L but for water, which is pure. Every method's barrier is along the path whose top is the lowest found by ωB97M-V, though it may start from a minimum beside that path, and every method's highest free energy is on that same path, which needn't be the lowest by the other methods. These calculations missed their check against measurements. ωB97M-V's barriers are 13 kJ/mol (17%) off on average for molecules in water, and order 49 of 53 clearly different pairs rightly, but its differences are about as far off as the measured ones are large. Against films' etch rates it's 27 kJ/mol (30%) off for Si, Ge and their compounds, and 44 (54%) too low for metals' oxides. It orders only 24 of 35 clear pairs of films rightly, and wrongly makes nitride faster than silica in dilute HF, and Ge slower than Si in H₂O₂.", "In our oxidations by peroxides, ωB97M-V is on average 14 kJ/mol (about 12% of the barrier) above CCSD(T) at 100 highest saddles whose O–O is over 1.7 Å, by up to 49, but on average level with it at 292 shorter ones. So a barrier with a long O–O is probably too high, and its choice between two mechanisms with unlike O–O lengths is unreliable.", "The products' complex is the lowest oxidised form that was found, which may lie further steps beyond the last saddle.", "The etchant's parts start together, and the cost of bringing them together from a dilute bath is left out."], "members": [{"member": "SiH₃–SiH₃", "note": "Oxidation in one step. Its zero leaves out the coming together of HSO₅⁻ and H₃O⁺ from a dilute bath, whose free energy is +20 kJ/mol by ωB97M-V at 1 mol/L, from three waters round each. Its record lists a doubt.", "ωB97M-V": 135.1, "PBE0-D3(BJ)": 118.1, "r²SCAN-D4": 90.2, "LC-ωPBE-D3(BJ)": 149.6, "CCSD(T)": 131.2, "ωB97M-V in C-PCM": 152.5}, {"member": "SiH₃–GeH₃", "note": "Oxidation in one step. Its zero leaves out the coming together of HSO₅⁻ and H₃O⁺ from a dilute bath, whose free energy is +20 kJ/mol by ωB97M-V at 1 mol/L, from three waters round each. Its record lists a doubt.", "ωB97M-V": 133.7, "PBE0-D3(BJ)": 117.3, "r²SCAN-D4": 90.5, "LC-ωPBE-D3(BJ)": 147.8, "ωB97M-V in C-PCM": 153.5}, {"member": "GeH₃–SiH₃", "note": "Oxidation in one step. Its zero leaves out the coming together of HSO₅⁻ and H₃O⁺ from a dilute bath, whose free energy is +20 kJ/mol by ωB97M-V at 1 mol/L, from three waters round each. Its record lists a doubt.", "ωB97M-V": 131.5, "PBE0-D3(BJ)": 114.9, "r²SCAN-D4": 87.9, "LC-ωPBE-D3(BJ)": 145.5, "ωB97M-V in C-PCM": 151.4}, {"member": "GeH₃–GeH₃", "note": "Oxidation in one step. Its zero leaves out the coming together of HSO₅⁻ and H₃O⁺ from a dilute bath, whose free energy is +20 kJ/mol by ωB97M-V at 1 mol/L, from three waters round each. Its record lists a doubt.", "ωB97M-V": 153.4, "PBE0-D3(BJ)": 123.3, "r²SCAN-D4": 89.5, "LC-ωPBE-D3(BJ)": 174.6, "ωB97M-V in C-PCM": 167.3}], "agreement": {"margin": 4.0, "all methods": {"on_each_member's_sign": {"agree": 4, "disagree": 0}, "on_each_pair's_order": {"agree": 0, "disagree": 0, "too_close_to_tell": 6}}, "PBE0-D3(BJ) against ωB97M-V": {"on_each_member's_sign": {"agree": 4, "disagree": 0}, "on_each_pair's_order": {"agree": 3, "disagree": 0, "too_close_to_tell": 3}, "mean_difference": -20.0, "mean_absolute_difference_as_percent_of_the_mean_size": 14.5, "mean_absolute_difference_in_changes_between_members_as_percent_of_their_mean_size": 61.8}, "r²SCAN-D4 against ωB97M-V": {"on_each_member's_sign": {"agree": 4, "disagree": 0}, "on_each_pair's_order": {"agree": 0, "disagree": 0, "too_close_to_tell": 6}, "mean_difference": -48.9, "mean_absolute_difference_as_percent_of_the_mean_size": 35.3, "mean_absolute_difference_in_changes_between_members_as_percent_of_their_mean_size": 94.5}, "LC-ωPBE-D3(BJ) against ωB97M-V": {"on_each_member's_sign": {"agree": 4, "disagree": 0}, "on_each_pair's_order": {"agree": 3, "disagree": 0, "too_close_to_tell": 3}, "mean_difference": 16.0, "mean_absolute_difference_as_percent_of_the_mean_size": 11.5, "mean_absolute_difference_in_changes_between_members_as_percent_of_their_mean_size": 32.8}, "ωB97M-V in C-PCM against ωB97M-V": {"on_each_member's_sign": {"agree": 4, "disagree": 0}, "on_each_pair's_order": {"agree": 3, "disagree": 0, "too_close_to_tell": 3}, "mean_difference": 17.8, "mean_absolute_difference_as_percent_of_the_mean_size": 12.8, "mean_absolute_difference_in_changes_between_members_as_percent_of_their_mean_size": 30.4}}}, {"quantity": "the path's highest free energy above the separate reactants at 25 °C, in kJ/mol", "methods_and_checks": ["Each cluster is a free molecule, whose name gives the bond that breaks after a dash, or as atoms 1 and 2 of its SMILES, and one step's rate isn't a film's etch rate. The functionals' values are def2-TZVPD single points by PySCF 2.15.1, in SMD water unless another continuum is named, on B3LYP-D4's structures, which a learned potential proposed, and with B3LYP-D4's vibrations. Any CCSD(T) is Psi4 1.11's DLPNO, with MP2's correction to the basis limit and ωB97M-V's solvation. The separate reactants are the cluster alone, and the etchant with its waters, each at 1 mol/L but for water, which is pure. Every method's barrier is along the path whose top is the lowest found by ωB97M-V, though it may start from a minimum beside that path, and every method's highest free energy is on that same path, which needn't be the lowest by the other methods. These calculations missed their check against measurements. ωB97M-V's barriers are 13 kJ/mol (17%) off on average for molecules in water, and order 49 of 53 clearly different pairs rightly, but its differences are about as far off as the measured ones are large. Against films' etch rates it's 27 kJ/mol (30%) off for Si, Ge and their compounds, and 44 (54%) too low for metals' oxides. It orders only 24 of 35 clear pairs of films rightly, and wrongly makes nitride faster than silica in dilute HF, and Ge slower than Si in H₂O₂.", "In our oxidations by peroxides, ωB97M-V is on average 14 kJ/mol (about 12% of the barrier) above CCSD(T) at 100 highest saddles whose O–O is over 1.7 Å, by up to 49, but on average level with it at 292 shorter ones. So a barrier with a long O–O is probably too high, and its choice between two mechanisms with unlike O–O lengths is unreliable.", "The products' complex is the lowest oxidised form that was found, which may lie further steps beyond the last saddle.", "The etchant's parts start together, and the cost of bringing them together from a dilute bath is left out."], "members": [{"member": "SiH₃–SiH₃", "ωB97M-V": 135.1, "PBE0-D3(BJ)": 118.1, "r²SCAN-D4": 90.2, "LC-ωPBE-D3(BJ)": 149.6, "CCSD(T)": 131.2, "ωB97M-V in C-PCM": 152.5}, {"member": "SiH₃–GeH₃", "ωB97M-V": 133.7, "PBE0-D3(BJ)": 117.3, "r²SCAN-D4": 90.5, "LC-ωPBE-D3(BJ)": 147.8, "ωB97M-V in C-PCM": 153.5}, {"member": "GeH₃–SiH₃", "ωB97M-V": 131.5, "PBE0-D3(BJ)": 114.9, "r²SCAN-D4": 87.9, "LC-ωPBE-D3(BJ)": 145.5, "ωB97M-V in C-PCM": 151.4}, {"member": "GeH₃–GeH₃", "ωB97M-V": 153.4, "PBE0-D3(BJ)": 123.3, "r²SCAN-D4": 89.5, "LC-ωPBE-D3(BJ)": 174.6, "ωB97M-V in C-PCM": 167.3}], "agreement": {"margin": 4.0, "all methods": {"on_each_member's_sign": {"agree": 4, "disagree": 0}, "on_each_pair's_order": {"agree": 0, "disagree": 0, "too_close_to_tell": 6}}, "PBE0-D3(BJ) against ωB97M-V": {"on_each_member's_sign": {"agree": 4, "disagree": 0}, "on_each_pair's_order": {"agree": 3, "disagree": 0, "too_close_to_tell": 3}, "mean_difference": -20.0, "mean_absolute_difference_as_percent_of_the_mean_size": 14.5, "mean_absolute_difference_in_changes_between_members_as_percent_of_their_mean_size": 61.8}, "r²SCAN-D4 against ωB97M-V": {"on_each_member's_sign": {"agree": 4, "disagree": 0}, "on_each_pair's_order": {"agree": 0, "disagree": 0, "too_close_to_tell": 6}, "mean_difference": -48.9, "mean_absolute_difference_as_percent_of_the_mean_size": 35.3, "mean_absolute_difference_in_changes_between_members_as_percent_of_their_mean_size": 94.5}, "LC-ωPBE-D3(BJ) against ωB97M-V": {"on_each_member's_sign": {"agree": 4, "disagree": 0}, "on_each_pair's_order": {"agree": 3, "disagree": 0, "too_close_to_tell": 3}, "mean_difference": 16.0, "mean_absolute_difference_as_percent_of_the_mean_size": 11.5, "mean_absolute_difference_in_changes_between_members_as_percent_of_their_mean_size": 32.8}, "ωB97M-V in C-PCM against ωB97M-V": {"on_each_member's_sign": {"agree": 4, "disagree": 0}, "on_each_pair's_order": {"agree": 3, "disagree": 0, "too_close_to_tell": 3}, "mean_difference": 17.8, "mean_absolute_difference_as_percent_of_the_mean_size": 12.8, "mean_absolute_difference_in_changes_between_members_as_percent_of_their_mean_size": 30.4}}}, {"quantity": "the free energy of the whole reaction with the neutral reagent, between separate molecules with no explicit water at 25 °C, in kJ/mol", "methods_and_checks": ["Each cluster is a free molecule, whose name gives the bond that breaks after a dash, or as atoms 1 and 2 of its SMILES, and one step's rate isn't a film's etch rate. The functionals' values are def2-TZVPD single points by PySCF 2.15.1, in SMD water unless another continuum is named, on B3LYP-D4's structures, which a learned potential proposed, and with B3LYP-D4's vibrations. Any CCSD(T) is Psi4 1.11's DLPNO, with MP2's correction to the basis limit and ωB97M-V's solvation. The separate reactants are the cluster alone, and the etchant with its waters, each at 1 mol/L but for water, which is pure.", "Against eight measured equilibria, ωB97M-V's net reactions are 28 kJ/mol (109%) too favourable for the four in which HF replaces a borate's OH, and 6 (47%) off on average for the rest."], "members": [{"member": "SiH₃–SiH₃", "ωB97M-V": -524.9, "PBE0-D3(BJ)": -497.6, "r²SCAN-D4": -503.8, "LC-ωPBE-D3(BJ)": -516.6, "CCSD(T)": -531.9, "ωB97M-V in C-PCM": -526.2}, {"member": "SiH₃–GeH₃", "ωB97M-V": -449.5, "PBE0-D3(BJ)": -427.8, "r²SCAN-D4": -431.1, "LC-ωPBE-D3(BJ)": -446.1, "CCSD(T)": -453.9, "ωB97M-V in C-PCM": -445.6}, {"member": "GeH₃–SiH₃", "ωB97M-V": -449.5, "PBE0-D3(BJ)": -427.8, "r²SCAN-D4": -431.1, "LC-ωPBE-D3(BJ)": -446.1, "CCSD(T)": -453.9, "ωB97M-V in C-PCM": -445.6}, {"member": "GeH₃–GeH₃", "ωB97M-V": -368.8, "PBE0-D3(BJ)": -352.4, "r²SCAN-D4": -353.8, "LC-ωPBE-D3(BJ)": -370.3, "CCSD(T)": -373.1, "ωB97M-V in C-PCM": -362.3}], "agreement": {"margin": 4.0, "all methods": {"on_each_member's_sign": {"agree": 4, "disagree": 0}, "on_each_pair's_order": {"agree": 5, "disagree": 0, "too_close_to_tell": 1}}, "PBE0-D3(BJ) against ωB97M-V": {"on_each_member's_sign": {"agree": 4, "disagree": 0}, "on_each_pair's_order": {"agree": 5, "disagree": 0, "too_close_to_tell": 1}, "mean_difference": 21.8, "mean_absolute_difference_as_percent_of_the_mean_size": 4.9, "mean_absolute_difference_in_changes_between_members_as_percent_of_their_mean_size": 7.0}, "r²SCAN-D4 against ωB97M-V": {"on_each_member's_sign": {"agree": 4, "disagree": 0}, "on_each_pair's_order": {"agree": 5, "disagree": 0, "too_close_to_tell": 1}, "mean_difference": 18.2, "mean_absolute_difference_as_percent_of_the_mean_size": 4.1, "mean_absolute_difference_in_changes_between_members_as_percent_of_their_mean_size": 3.9}, "LC-ωPBE-D3(BJ) against ωB97M-V": {"on_each_member's_sign": {"agree": 4, "disagree": 0}, "on_each_pair's_order": {"agree": 5, "disagree": 0, "too_close_to_tell": 1}, "mean_difference": 3.4, "mean_absolute_difference_as_percent_of_the_mean_size": 0.9, "mean_absolute_difference_in_changes_between_members_as_percent_of_their_mean_size": 6.3}, "CCSD(T) against ωB97M-V": {"on_each_member's_sign": {"agree": 4, "disagree": 0}, "on_each_pair's_order": {"agree": 5, "disagree": 0, "too_close_to_tell": 1}, "mean_difference": -5.02, "mean_absolute_difference_as_percent_of_the_mean_size": 1.1, "mean_absolute_difference_in_changes_between_members_as_percent_of_their_mean_size": 1.7}, "ωB97M-V in C-PCM against ωB97M-V": {"on_each_member's_sign": {"agree": 4, "disagree": 0}, "on_each_pair's_order": {"agree": 5, "disagree": 0, "too_close_to_tell": 1}, "mean_difference": 3.25, "mean_absolute_difference_as_percent_of_the_mean_size": 0.9, "mean_absolute_difference_in_changes_between_members_as_percent_of_their_mean_size": 5.0}}}]}